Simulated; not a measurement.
{"formula": "CaRh4Sn6", "space_group": "I-42m", "property": "Bader charges", "method": {"name": "r²SCAN, with Bader's analysis of the density", "program": "our DFT code", "known_error": "In our tests on over 100 crystals, our DFT code's and VASP's mean charges of an element differed by 0.01 e in the median, and by about 0.3 e at most, in perchlorates, where our DFT code's match a calculation with all the electrons."}, "notes": ["A Bader charge is not an oxidation state: in a salt it's usually smaller, and in an alloy it also counts how the atoms share the space.", "Our own script averages the atoms' charges, and gives any maximum of the density on a bond between two like atoms of a non-metal or metalloid to those atoms.", "Electrons between the atoms, as in an electride, count as an atom's unless the density has a maximum there.", "The values leave out spin–orbit coupling."], "values": {"mean_charges_e": {"Ca": 1.42, "Rh": -0.91, "Sn": 0.37}, "mean_basin_volumes_Å3": {"Ca": 14.2, "Rh": 20.5, "Sn": 22.8}}, "structure": {"cell": {"a": 6.945, "c": 9.674}, "sites": [["Ca", "2a", 0, 0, 0], ["Rh", "8i", 0.1801, 0.1801, 0.4206], ["Sn", "4c", 0, 0.5, 0], ["Sn", "8i", 0.1687, 0.1687, 0.7023]], "relaxed_in": "r²SCAN", "starting_structure": "a calculated one, made by putting other elements into a structure from the Materials Project or the Crystallography Open Database and relaxing it with the learned potential PET-OMat"}, "ground_state": {"method": "r²SCAN", "program": "our DFT code", "energy_above_hull_meV_per_atom": 0, "magnetic_order": "none"}, "run_times": {"this_property": ["Our DFT code, r²SCAN single point with Bader charges (11 atoms, 7×7×7 k-mesh): 40 s on 4 vCPUs (AMD EPYC)."]}}